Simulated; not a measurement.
{"formula": "Zr2VZn", "space_group": "P4/mmm", "property": "magnetic ground state among collinear orders", "method": {"name": "r²SCAN", "program": "dft", "known_error": "On metals of V to Ni other than oxides and halides in our tests, it told rightly whether a magnet has a net moment or is an antiferromagnet in 82 of 96, made strong magnets' net moments 14% too large on average, and gave moments to 13 of 22 that have no magnetic order. Its competing phases and elements may have used any of our builds. Put on one zero, their energies agreed within 0.13 meV per atom in nine of ten, but about one magnetic run in fifty ended in another state."}, "notes": ["The moments are spins alone, and a site's is that within a sphere whose radius is about 0.4 of its atom's shortest bond.", "Plain r²SCAN's moments in the antiferromagnetic metals that we tested were about right where the measured ones are large, but 1 to 2 μB too high where those are about 2 μB or less. Plain r²SCAN also gives moments, small or large, to many metals that have no magnetic order."], "caution": "Some of these results are doubtful; see the notes after them.", "structure": {"cell": {"a": 3.363, "c": 6.706}, "sites": [["Zr", "2g", 0, 0, 0.253], ["V", "1c", 0.5, 0.5, 0], ["Zn", "1d", 0.5, 0.5, 0.5]], "relaxed_in": "r²SCAN", "starting_structure": "a calculated one from the Alexandria database"}, "values": {"magnetic_order": "antiferromagnetic", "kind_of_order_is_decided_in_this_method": true, "net_moment_μB_per_formula_unit": 0.0, "site_moments_μB": {"V": [2.39, -2.39], "Zn": [0.05, -0.05]}, "list_of_orders": [{"order": "the ground state's order (spins opposed in all of the V–V pairs at 3.38 Å and none at 6.61 Å)", "energy_meV_per_magnetic_atom": -76}, {"order": "spins opposed in all of the V–V pairs at 3.38 Å and half at 6.61 Å", "energy_meV_per_magnetic_atom": -68}, {"order": "spins opposed in all of the V–V pairs at 3.38 Å and all at 6.61 Å", "energy_meV_per_magnetic_atom": -63}, {"order": "parallel spins", "energy_meV_per_magnetic_atom": 0}]}, "ground_state": {"method": "r²SCAN", "program": "dft", "energy_above_hull_meV_per_atom": 0}, "notes_on_the_results": {"notes": ["By their coarse meshes of k-points, the list's energies can be several meV off.", "Spins are opposed in all of the V–V pairs at 3.36 Å and in none at 4.76 Å. The spins form alternating (110) layers, 2.4 Å apart.", "This is the lowest state found from eight collinear starts. The list's distances and energies, per V, are from rougher runs with fewer k-points, on the structure relaxed from parallel spins. With the two compared states relaxed and with the full k-points, this state lies 87 meV per V below parallel spins. The list leaves out further states, from +7.1 up."]}}